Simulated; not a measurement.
{"formula": "La6RhIr2Pd", "space_group": "R3", "property": "electric field gradients and quadrupole couplings", "method": {"name": "r²SCAN", "program": "our DFT code", "known_error": "These runs use's own PAW data, which differ from the ground state's."}, "notes": ["The gradients are for atoms at rest. Vzz is the tensor's principal value of largest size. A coupling is the size of eQVzz/h, for the isotope's tabulated quadrupole moment Q (Stone, IAEA, INDC(NDS)-0833, 2021). A site's number counts its element's sites in the structure's order.", "Spin–orbit coupling is left out, which can move the gradients at and beside Ir. In our tests it moved some heavy elements' by next to nothing, and Bi's in Bi₂Se₃ by over half."], "caution": "Some of these results are doubtful; see the notes after them.", "values": {"sites": {"La1": {"Vzz_1e21_V_per_m2": 7.85, "asymmetry": 0.92, "isotope": "139La", "quadrupole_coupling_size_MHz": 39.1, "highest_NQR_line_MHz": 7.61}, "La2": {"Vzz_1e21_V_per_m2": 7.83, "asymmetry": 0.71, "isotope": "139La", "quadrupole_coupling_size_MHz": 39.0, "highest_NQR_line_MHz": 7.91}, "Rh": {"Vzz_1e21_V_per_m2": -4.82, "asymmetry": 0.0}, "Ir1": {"Vzz_1e21_V_per_m2": -9.31, "asymmetry": 0.0, "Vzz_axis": "along c (towards a neighbouring Pd)", "isotope": "191Ir", "quadrupole_coupling_size_MHz": 184, "highest_NQR_line_MHz": 91.8}, "Ir2": {"Vzz_1e21_V_per_m2": -7.23, "asymmetry": 0.0, "Vzz_axis": "along c", "isotope": "191Ir", "quadrupole_coupling_size_MHz": 143, "highest_NQR_line_MHz": 71.3}, "Pd": {"Vzz_1e21_V_per_m2": -5.84, "asymmetry": 0.0, "isotope": "105Pd", "quadrupole_coupling_size_MHz": 93.2, "highest_NQR_line_MHz": 28.0}}}, "structure": {"cell": {"a": 7.241, "c": 20.041}, "sites": [["La", "9b", 0.0007, 0.6552, 0], ["La", "9b", 0.0085, 0.3378, 0.5031], ["Rh", "3a", 0, 0, 0.5862], ["Ir", "3a", 0, 0, 0.2483], ["Ir", "3a", 0, 0, 0.7513], ["Pd", "3a", 0, 0, 0.0866]], "relaxed_in": "r²SCAN", "starting_structure": "a calculated one from the Alexandria database"}, "ground_state": {"method": "r²SCAN", "program": "our DFT code", "energy_above_hull_meV_per_atom": 42, "magnetic_order": "none"}, "notes_on_the_results": {"notes": ["By Löwdin's projections in our DFT code, Ir1's d orbitals hold 8.13 electrons, and dxy + dx²−y² − (dxz + dyz)/2 − dz² is +0.02, with z along the axis of Vzz; Ir2's d orbitals hold 8.12 electrons, and dxy + dx²−y² − (dxz + dyz)/2 − dz² is +0.04, with z along the axis of Vzz. These counts move charge from anions to cations, so they compare only between sites with like neighbours, and to about 0.03 electron. A positive imbalance makes Vzz more positive, but uneven p orbitals, which aren't counted, often outweigh it.", "The gradient at Pd is what is left of large parts that cancel. In our repeats of gradients over 0.3 × 10²¹ V/m² that passed our other checks, our DFT code's and VASP's sizes differed by over a quarter at 3 of 36 sites of Pd.", "The gradient at Ir1 and Ir2 is less sure than the known error says.", "At La1, La2, Rh and Pd, a coarser mesh of k-points may change the gradient by up to a quarter, or by 0.04 × 10²¹ V/m² where it is small.", "Where the asymmetry is near 1, Vzz's sign and axis say little."]}, "run_times": {"this_property": ["Our DFT code, r²SCAN single point with electric field gradients (10 atoms, 1,600 k-points): 3.5 min on 16 vCPUs (Intel Xeon).", "Our DFT code, r²SCAN single point with electric field gradients on a coarser k-mesh as a check (10 atoms, 9×9×9 k-mesh): 4.9 min on 4 vCPUs (Intel Xeon).", "Our DFT code, r²SCAN single point (10 atoms, 7×7×7 k-mesh): 24 s on 16 vCPUs (AMD EPYC).", "Together these used 82 vCPU-minutes."]}}